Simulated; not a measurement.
{"formula": "NbSeBr3", "space_group": "P2/c", "property": "infrared spectrum", "method": {"name": "r²SCAN+rVV10, from the harmonic vibrations at Γ and the Born charges, with the response to a field in r²SCAN", "program": "dft", "known_error": "In our tests of r²SCAN on 200 measured infrared and Raman lines of 41 crystals, half of the frequencies were within 1.6% and nine in ten within 7%, soft ones worst, but no intensity was compared with a measurement."}, "notes": ["By symmetry, the optical modes are 15Ag + 15Bg, seen in Raman spectra alone; and 14Au + 13Bu, seen in infrared spectra alone.", "Only a few kinds of bond are examined in naming a mode's motion, so it may also stretch others.", "The lines are at their harmonic, transverse frequencies. Stability away from Γ wasn't calculated. Intensities are areas, averaged over directions and for a mole of the formula as it's written. A relative one has the largest as 100, and is null where symmetry forbids the line. Brackets give the direction of the field that is absorbed. Only the main shares of the kinetic energy are given."], "caution": "The crystal's structure or ground state is in some doubt; see the notes after the results.", "structure": {"cell": {"a": 6.604, "b": 6.921, "c": 12.538, "beta": 99.07}, "sites": [["Nb", "4g", 0.0709, 0.142, 0.15], ["Se", "4g", 0.1637, 0.4143, 0.2996], ["Br", "4g", 0.1566, 0.1877, 0.5439], ["Br", "4g", 0.2556, 0.0639, 0.8074], ["Br", "4g", 0.3648, 0.2962, 0.0736]], "relaxed_in": "r²SCAN+rVV10", "starting_structure": "a calculated one from the Materials Project"}, "values": {"infrared_active_lines": 27, "strongest_line_cm-1": 227, "its_intensity_km_per_mol": 219, "total_intensity_km_per_mol": 501, "highest_polar_longitudinal_frequency_cm-1": 336, "lines": [{"frequency_cm-1": 33, "symmetry": "Bg", "relative_intensity": null, "raman_active": true, "kinetic_energy": "Se 52%, Br 33%, Nb 15%"}, {"frequency_cm-1": 40, "symmetry": "Bu (⊥ b)", "relative_intensity": 0, "raman_active": false, "kinetic_energy": "Br 79%"}, {"frequency_cm-1": 43, "symmetry": "Ag", "relative_intensity": null, "raman_active": true, "kinetic_energy": "Br 75%"}, {"frequency_cm-1": 48, "symmetry": "Au (∥ b)", "relative_intensity": 0, "raman_active": false, "kinetic_energy": "Br 87%"}, {"frequency_cm-1": 53, "symmetry": "Bg", "relative_intensity": null, "raman_active": true, "kinetic_energy": "Br 83%, Se 17%"}, {"frequency_cm-1": 54, "symmetry": "Bu (⊥ b)", "relative_intensity": 4, "raman_active": false, "kinetic_energy": "Se 60%, Br 39%"}, {"frequency_cm-1": 60, "symmetry": "Bg", "relative_intensity": null, "raman_active": true, "kinetic_energy": "Br 80%"}, {"frequency_cm-1": 60, "symmetry": "Ag", "relative_intensity": null, "raman_active": true, "kinetic_energy": "Br 76%"}, {"frequency_cm-1": 69, "symmetry": "Bg", "relative_intensity": null, "raman_active": true, "kinetic_energy": "Br 59%, Se 30%"}, {"frequency_cm-1": 73, "symmetry": "Au (∥ b)", "relative_intensity": 0, "raman_active": false, "kinetic_energy": "Br 83%"}, {"frequency_cm-1": 76, "symmetry": "Bu (⊥ b)", "relative_intensity": 1, "raman_active": false, "kinetic_energy": "Br 94%"}, {"frequency_cm-1": 77, "symmetry": "Ag", "relative_intensity": null, "raman_active": true, "kinetic_energy": "Br 74%, Se 19%"}, {"frequency_cm-1": 87, "symmetry": "Ag", "relative_intensity": null, "raman_active": true, "kinetic_energy": "Br 83%"}, {"frequency_cm-1": 89, "symmetry": "Bg", "relative_intensity": null, "raman_active": true, "kinetic_energy": "Br 83%"}, {"frequency_cm-1": 95, "symmetry": "Au (∥ b)", "relative_intensity": 0, "raman_active": false, "kinetic_energy": "Br 81%, Se 18%"}, {"frequency_cm-1": 97, "symmetry": "Bu (⊥ b)", "relative_intensity": 0, "raman_active": false, "kinetic_energy": "Br 74%, Se 19%"}, {"frequency_cm-1": 101, "symmetry": "Bg", "relative_intensity": null, "raman_active": true, "kinetic_energy": "Br 69%, Nb 20%"}, {"frequency_cm-1": 104, "symmetry": "Au (∥ b)", "relative_intensity": 0, "raman_active": false, "kinetic_energy": "Br 75%, Se 17%"}, {"frequency_cm-1": 113, "symmetry": "Bg", "relative_intensity": null, "raman_active": true, "kinetic_energy": "Br 59%, Se 32%"}, {"frequency_cm-1": 118, "symmetry": "Ag", "relative_intensity": null, "raman_active": true, "kinetic_energy": "Br 83%"}, {"frequency_cm-1": 118, "symmetry": "Bu (⊥ b)", "relative_intensity": 3, "raman_active": false, "kinetic_energy": "Br 80%"}, {"frequency_cm-1": 120, "symmetry": "Bg", "relative_intensity": null, "raman_active": true, "kinetic_energy": "Br 59%, Se 33%"}, {"frequency_cm-1": 122, "symmetry": "Ag", "relative_intensity": null, "raman_active": true, "kinetic_energy": "Br 82%"}, {"frequency_cm-1": 122, "symmetry": "Bu (⊥ b)", "relative_intensity": 4, "raman_active": false, "kinetic_energy": "Br 61%, Se 22%, Nb 17%"}, {"frequency_cm-1": 124, "symmetry": "Ag", "relative_intensity": null, "raman_active": true, "kinetic_energy": "Br 53%, Se 43%"}, {"frequency_cm-1": 125, "symmetry": "Au (∥ b)", "relative_intensity": 0, "raman_active": false, "kinetic_energy": "Br 88%"}, {"frequency_cm-1": 127, "symmetry": "Bu (⊥ b)", "relative_intensity": 10, "raman_active": false, "kinetic_energy": "Br 88%"}, {"frequency_cm-1": 130, "symmetry": "Au (∥ b)", "relative_intensity": 0, "raman_active": false, "kinetic_energy": "Br 52%, Se 47%"}, {"frequency_cm-1": 135, "symmetry": "Au (∥ b)", "relative_intensity": 0, "raman_active": false, "kinetic_energy": "Br 89%"}, {"frequency_cm-1": 143, "symmetry": "Bg", "relative_intensity": null, "raman_active": true, "kinetic_energy": "Br 81%"}, {"frequency_cm-1": 143, "symmetry": "Ag", "relative_intensity": null, "raman_active": true, "kinetic_energy": "Br 69%, Se 20%"}, {"frequency_cm-1": 151, "symmetry": "Au (∥ b)", "relative_intensity": 2, "raman_active": false, "kinetic_energy": "Br 81%"}, {"frequency_cm-1": 152, "symmetry": "Ag", "relative_intensity": null, "raman_active": true, "kinetic_energy": "Br 96%"}, {"frequency_cm-1": 154, "symmetry": "Bg", "relative_intensity": null, "raman_active": true, "kinetic_energy": "Br 80%"}, {"frequency_cm-1": 155, "symmetry": "Au (∥ b)", "relative_intensity": 0, "raman_active": false, "kinetic_energy": "Br 75%, Se 18%"}, {"frequency_cm-1": 156, "symmetry": "Bu (⊥ b)", "relative_intensity": 4, "raman_active": false, "kinetic_energy": "Br 72%, Se 18%"}, {"frequency_cm-1": 165, "symmetry": "Ag", "relative_intensity": null, "raman_active": true, "kinetic_energy": "Br 81%"}, {"frequency_cm-1": 165, "symmetry": "Bu (⊥ b)", "relative_intensity": 16, "raman_active": false, "kinetic_energy": "Se 50%, Br 44%"}, {"frequency_cm-1": 168, "symmetry": "Bg", "relative_intensity": null, "raman_active": true, "kinetic_energy": "Br 76%, Se 19%"}, {"frequency_cm-1": 178, "symmetry": "Bg", "relative_intensity": null, "raman_active": true, "kinetic_energy": "Br 72%, Se 25%"}, {"frequency_cm-1": 187, "symmetry": "Bu (⊥ b)", "relative_intensity": 17, "raman_active": false, "kinetic_energy": "Br 82%, Se 17%"}, {"frequency_cm-1": 201, "symmetry": "Ag", "relative_intensity": null, "raman_active": true, "kinetic_energy": "Br 71%, Se 27%"}, {"frequency_cm-1": 204, "symmetry": "Au (∥ b)", "relative_intensity": 0, "raman_active": false, "kinetic_energy": "Br 74%, Se 26%"}, {"frequency_cm-1": 227, "symmetry": "Bu (⊥ b)", "relative_intensity": 100, "raman_active": false, "kinetic_energy": "Nb 58%, Br 36%"}, {"frequency_cm-1": 232, "symmetry": "Bg", "relative_intensity": null, "raman_active": true, "kinetic_energy": "Nb 65%, Br 27%"}, {"frequency_cm-1": 236, "symmetry": "Bu (⊥ b)", "relative_intensity": 19, "raman_active": false, "kinetic_energy": "Nb 73%, Br 21%"}, {"frequency_cm-1": 242, "symmetry": "Au (∥ b)", "relative_intensity": 10, "raman_active": false, "kinetic_energy": "Nb 68%, Br 25%"}, {"frequency_cm-1": 243, "symmetry": "Ag", "relative_intensity": null, "raman_active": true, "kinetic_energy": "Nb 67%, Br 23%"}, {"frequency_cm-1": 248, "symmetry": "Ag", "relative_intensity": null, "raman_active": true, "kinetic_energy": "Nb 51%, Se 27%, Br 21%"}, {"frequency_cm-1": 250, "symmetry": "Bg", "relative_intensity": null, "raman_active": true, "kinetic_energy": "Nb 70%, Br 23%"}, {"frequency_cm-1": 259, "symmetry": "Au (∥ b)", "relative_intensity": 3, "raman_active": false, "kinetic_energy": "Nb 50%, Se 37%"}, {"frequency_cm-1": 270, "symmetry": "Bg", "relative_intensity": null, "raman_active": true, "kinetic_energy": "Nb 56%, Se 29%"}, {"frequency_cm-1": 280, "symmetry": "Bu (⊥ b)", "relative_intensity": 21, "raman_active": false, "kinetic_energy": "Nb 60%, Se 25%"}, {"frequency_cm-1": 292, "symmetry": "Ag", "relative_intensity": null, "raman_active": true, "kinetic_energy": "Nb 70%, Se 19%"}, {"frequency_cm-1": 298, "symmetry": "Au (∥ b)", "relative_intensity": 7, "raman_active": false, "kinetic_energy": "Nb 75%, Br 16%"}, {"frequency_cm-1": 333, "symmetry": "Ag", "relative_intensity": null, "raman_active": true, "kinetic_energy": "Se 66%, Nb 33%", "motion": "stretches Se–Se"}, {"frequency_cm-1": 334, "symmetry": "Au (∥ b)", "relative_intensity": 5, "raman_active": false, "kinetic_energy": "Se 67%, Nb 31%", "motion": "stretches Se–Se"}]}, "ground_state": {"method": "r²SCAN+rVV10", "program": "dft", "energy_above_hull_meV_per_atom": 0, "magnetic_order": "none"}, "notes_on_the_results": {"notes": ["The Born charges, as means over directions and each element's atoms, are 2.83 for Nb, 0.16 for Se and −1.00 for Br. A line's dipole needn't follow from the mean Born charges, since their principal values run from 1.69 to 4.36 for Nb, from −0.38 to 0.93 for Se and from −2.76 to −0.18 for Br.", "The remaining notes are on the crystal's structure and ground state.", "At its size, the gap in r²SCAN+rVV10 is typically 20 to 40% too narrow, by our tests, and can be under half the real one."]}, "run_times": {"this_property": ["r²SCAN+rVV10 finite-difference Γ-point phonons with their ground state (20 atoms, 48 k-points): 12 s on one H100 GPU.", "r²SCAN DFPT permittivity and Born charges with their ground state (20 atoms, 48 k-points, further k-points of its own for the field's response): 29 s on 16 vCPUs (AMD EPYC).", "Together these used 7.7 vCPU-minutes and 12 s of an H100."]}}